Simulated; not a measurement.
{"property": "formation energy and charge levels of a defect in a 2D semiconductor or insulator", "host": "monolayer phosphorene (black phosphorus)", "formula": "P", "defect": "an adatom of Cu", "symbol": "Cu_ad", "series": ["Adatoms on monolayer phosphorene, with what is put in changing", "Monolayers with Cu as an adatom, with the host changing"], "method": "Plane-wave PAW DFT in our DFT code, on a free-standing monolayer that repeats only in its plane, with no symmetry and no vibrations. r²SCAN+rVV10 made 93 rough relaxations in a cell of 48 sites at one k-point, from different sites, remade bonds, random moves and net spins, and from the lowest neutral shapes among 120 relaxations in the learned potential PET-MAD and in another. r²SCAN+rVV10 relaxed the lowest few at each charge in the main cell of 144 sites at Γ, and HSE06, which has no dispersion here, relaxed the lowest few of those, and each charge's shape at the next. r²SCAN+rVV10 also tried HSE06's lowest. rev-vdW-DF2 relaxed only r²SCAN+rVV10's lowest, or failing that HSE06's. Each of these three functionals has its own lattice, which is held. Forces were brought under 0.025 eV/Å. The charges from −2 to +2 were tried. The screened hybrid is a single point on HSE06's structure. It is r²SCAN with a share of exact exchange that follows the sheet's calculated screening, from 7% at short range to 100% at long range. Spin–orbit coupling is only in the values that name it, which are single points with any moment along the normal. Each listed charge's lowest state in the main cell was tested by our DFT code's search for lower electronic states. A charged cell is corrected to a lone defect by our own form of the dielectric-slab correction (after Komsa and others, Phys. Rev. X 4, 031044), with r²SCAN+rVV10's static polarisabilities and the far atoms' potentials. The large cell has 256 sites.", "lab_check_and_known_error": "This kind missed its lab check for levels, sites and ionisation energies, and passed it for the type of doping. The levels were measured by tunnelling in Mo and W dichalcogenides on substrates, while these sheets are free, and are themselves uncertain by 0.1 to 0.35 eV. With spin–orbit shifts added, HSE06's one-electron levels missed 21 measured depths by 0.30 eV on average (14% of the gap, against a mark of 10%), mostly by being shallower, and ordered 87% of clearly different pairs rightly. Its charge transition levels missed 12 by 0.29 eV (15%), the screened hybrid's by 0.27 (14%), and both ordered only 55% rightly. HSE06 had the measured type of doping in 24 of 26 cases, and the site, shape or spin in 10 of 14, some of them measured on thicker crystals, and two hosts' ionisation energies missed by 3% on average. Before doubtful measurements were set aside those were 25 of 29, 10 of 15 and, for three hosts, 6%. No formation energy was checked against a measurement. In r²SCAN+rVV10, and mostly in Mo and W dichalcogenides, a cell about twice as large moved formation energies and levels by 0.02 eV on average (under 1% of the mean energy or gap), though a shallow carrier's can move by 0.2. In that functional VASP repeated 49 formation energies to 0.02 eV on average (0.7% of their mean size), and 99 levels to under 0.01 eV (0.3% of the gap). In 59 cases from across this kind, a search with three times the starts found an HSE06 state that was over 0.1 eV lower (4% of a typical gap) at 10 of 195 charges, by up to 0.85 eV, though at none in a Mo or W dichalcogenide.", "definitions": "A defect counts as named while its guests stay near their sites and no other atom leaves its own by most of a bond. Other defects of the same atoms, such as swaps, weren't searched in full. Charge transition levels are thermodynamic, between the lowest shapes and spins found at each charge, and include the weakly screened energy of charging a sheet in vacuum. Of the band gaps, only the screened hybrid's and G₀W₀'s have that energy too, so a level just beyond another method's edge (a negative depth) can be inside a free sheet's gap. The screened hybrid's depths can be a few tenths of an eV too large, as its gap is mostly wider than G₀W₀'s and lacks spin–orbit coupling. A substrate or a dielectric would narrow the gap, and make donors and acceptors shallower. A carrier spreads over the cell if its mean weight on the outer half of the atoms is over 60% of that on all. A charge that is only such a carrier isn't counted, and a method that doesn't hold a charge has no value for its levels. A defect that is positive at mid-gap acts as a donor, and one that is negative as an acceptor, while a neutral one may still be a deep trap. There two charges are given where a level lies within 0.1 eV, and a neutral defect's spread carrier counts as given up. The screening length is 2π times the in-plane polarisability. One-electron levels are Kohn–Sham eigenvalues above that method's valence band, aligned by the far atoms with no charge correction. They're among the ten bands on either side of the last filled one, less those that spread over the cell. Without spin or spin–orbit coupling each holds two electrons. HSE06's solid reservoirs have r²SCAN+rVV10's cells, which are scaled to its own minimum unless they hold layers, chains or molecules. In a limit that is rich in one of the host's elements, the monolayer sets the other's, and no further compound is considered. A method in which the monolayer is unstable against its elements has no such limits. Heights count from the bent sheet, and nearest atoms are in Å from the defect's middle, with z along the normal. Moments are Hirshfeld's. A small v is a vacancy.", "notes": ["At the charge +2, r²SCAN+rVV10 didn't hold a further hole at the defect.", "At the charge -2, r²SCAN+rVV10 didn't hold a further electron at the defect."], "host_values": {"lattice_constants_Å": {"HSE06": [3.284, 4.583], "r²SCAN+rVV10": [3.288, 4.587], "rev-vdW-DF2": [3.309, 4.541]}, "bonds_in_HSE06_Å": {"P–P": [2.2, 2.23]}, "band_gap_eV": {"HSE06": 1.6, "screened hybrid": 2.15, "r²SCAN+rVV10": 1.03, "rev-vdW-DF2": 0.78, "r²SCAN+rVV10 with spin–orbit coupling": 1.03, "G₀W₀ from r²SCAN, on HSE06's structure": 2.18}, "valence_band_from_the_vacuum_eV": {"HSE06": -5.46, "screened hybrid": -5.76, "r²SCAN+rVV10": -5.2, "rev-vdW-DF2": -5.16, "r²SCAN+rVV10 with spin–orbit coupling": -5.2}, "static_screening_length_in_r²SCAN+rVV10_Å": 32.4}, "formation_energy_when_neutral_eV": {"from fcc Cu": {"HSE06": 1.41, "r²SCAN+rVV10": 1.54, "rev-vdW-DF2": 1.31, "r²SCAN+rVV10 in the large cell": 1.56}}, "energy_released_as_the_free_neutral_atom_joins_the_sheet_eV": {"HSE06": 1.67, "r²SCAN+rVV10": 2.6, "rev-vdW-DF2": 2.29, "r²SCAN+rVV10 in the large cell": 2.57}, "charge_with_the_Fermi_level_at_mid_gap": {"HSE06": "+1", "screened hybrid": "+1 or 0", "r²SCAN+rVV10": "+1 or 0", "rev-vdW-DF2": "0"}, "charges_stable_within_the_gap": {"HSE06": [1, 0, -1], "screened hybrid": [1, 0, -1]}, "charge_transition_levels": [{"transition": "(+1/0)", "from_the_vacuum_eV": {"HSE06": -4.47, "screened hybrid": -4.59, "r²SCAN+rVV10": -4.7, "rev-vdW-DF2": -4.88, "r²SCAN+rVV10 with spin–orbit coupling": -4.7, "r²SCAN+rVV10 in the large cell": -4.67}, "above_the_valence_band_eV": {"HSE06": 0.99, "screened hybrid": 1.17, "r²SCAN+rVV10": 0.5, "rev-vdW-DF2": 0.28, "r²SCAN+rVV10 with spin–orbit coupling": 0.5, "r²SCAN+rVV10 in the large cell": 0.52}, "below_the_conduction_band_eV": {"HSE06": 0.61, "screened hybrid": 0.98, "r²SCAN+rVV10": 0.53, "rev-vdW-DF2": 0.5, "r²SCAN+rVV10 with spin–orbit coupling": 0.53, "r²SCAN+rVV10 in the large cell": 0.51}}, {"transition": "(0/-1)", "from_the_vacuum_eV": {"HSE06": -4.06, "screened hybrid": -4.13, "r²SCAN+rVV10": -4.11, "rev-vdW-DF2": -4.14, "r²SCAN+rVV10 with spin–orbit coupling": -4.11, "r²SCAN+rVV10 in the large cell": -4.12}, "above_the_valence_band_eV": {"HSE06": 1.4, "screened hybrid": 1.62, "r²SCAN+rVV10": 1.09, "rev-vdW-DF2": 1.02, "r²SCAN+rVV10 with spin–orbit coupling": 1.09, "r²SCAN+rVV10 in the large cell": 1.08}, "below_the_conduction_band_eV": {"HSE06": 0.2, "screened hybrid": 0.53, "r²SCAN+rVV10": -0.06, "rev-vdW-DF2": -0.24, "r²SCAN+rVV10 with spin–orbit coupling": -0.06, "r²SCAN+rVV10 in the large cell": -0.05}}], "agreement_of_the_methods": "HSE06, r²SCAN+rVV10 and rev-vdW-DF2 agree on the sign of the formation energy from the elements, and span 0.23 eV, or 15% of the largest. HSE06, screened hybrid, r²SCAN+rVV10 and rev-vdW-DF2 disagree on its charge at mid-gap, though a level lies close to there. From the vacuum, the 4 functionals' (+1/0) levels span 0.41 eV, or 26% of HSE06's gap. From the vacuum, the 4 functionals' (0/-1) levels span 0.08 eV, or 5% of HSE06's gap.", "states": [{"charge": 1, "method": "HSE06", "net_spin_μB": 0, "structure": "One Cu lies 1.05 Å beyond the sheet's outer plane of atoms, in a hollow, with 3 P at 2.23 and 2.35 (×2) Å. The sheet bends by 0.2 Å across the cell.", "Bader_charges_e": ["Cu +0.40"], "one_electron_levels_in_the_gap_eV": {"HSE06": ["1.41: empty, 92% on P, 8% on Cu", "1.51: empty, 95% on P, 5% on Cu"], "r²SCAN+rVV10 with spin–orbit coupling": ["0.87 (×2): empty", "1.03 (×2): empty"]}, "charge_correction_eV": 0.63, "nearest_atoms": ["Cu 0.00 0.00 1.94", "P 0.00 -1.92 0.82", "P 1.56 1.35 0.84", "P -1.57 1.35 0.84", "P 0.00 2.88 0.80", "P 0.00 -1.03 -1.24"]}, {"charge": 0, "method": "HSE06", "net_spin_μB": 1, "structure": "One Cu lies 1.15 Å beyond the sheet's outer plane of atoms, in a hollow, with 3 P at 2.23 and 2.35 (×2) Å.", "largest_moments_μB": ["Cu 0.14", "P 0.07", "P 0.06", "P 0.05", "P 0.05"], "Bader_charges_e": ["Cu +0.32"], "one_electron_levels_in_the_gap_eV": {"HSE06": ["1.26: up, filled, 86% on P, 14% on Cu"], "r²SCAN+rVV10 with spin–orbit coupling": ["0.82: filled"]}, "nearest_atoms": ["Cu 0.00 0.00 2.09", "P 0.00 1.88 0.90", "P 1.57 -1.31 0.93", "P -1.57 -1.31 0.93", "P 0.00 -2.84 0.92"], "next_states_found": [{"higher_by_eV": {"HSE06": 0.21}, "net_spin_μB": 1, "structure": "One P lies 0.83 Å outwards and 0.66 Å sideways from a site of P, with 2 P at 2.18 Å and 1 Cu at 2.20 Å. From it, that site's other neighbours are 1 P at 3.29 Å. One Cu lies 0.38 Å beyond the sheet's outer plane of atoms, with 4 P at 2.20, 2.35 and 2.43 (×2) Å. The sheet bends by 0.2 Å across the cell."}]}, {"charge": -1, "method": "HSE06", "net_spin_μB": 0, "structure": "One P lies 1.15 Å outwards and 0.82 Å sideways from a site of P, with 2 P at 2.20 Å and 1 Cu at 2.24 Å. From it, that site's other neighbours are 1 P at 3.77 Å. One Cu lies 0.29 Å outwards and 1.18 Å sideways from a site of P, with 4 P at 2.24, 2.30 and 2.54 (×2) Å. The sheet bends by 0.3 Å across the cell.", "Bader_charges_e": ["P -0.18", "Cu +0.27"], "one_electron_levels_in_the_gap_eV": {"HSE06": ["0.16: filled, 92% on P, 8% on Cu", "0.53: filled, 85% on P, 15% on Cu"], "r²SCAN+rVV10 with spin–orbit coupling": ["0.11 (×2): filled", "0.50 (×2): filled"]}, "charge_correction_eV": 0.62, "nearest_atoms": ["P 0.00 0.94 2.25", "Cu 0.00 -1.06 1.23", "P 1.79 1.83 1.32", "P -1.79 1.83 1.32", "P 0.00 -0.87 -1.06", "P 1.61 -2.96 0.69", "P -1.61 -2.96 0.69", "P 3.19 0.12 1.03", "P -3.20 0.12 1.03", "P 1.70 -2.21 -1.39", "P -1.70 -2.21 -1.39", "P 1.60 2.43 -0.81", "P -1.60 2.43 -0.81", "P 0.00 -4.44 0.79"], "next_states_found": [{"higher_by_eV": {"HSE06": 0.39}, "net_spin_μB": 0, "structure": "One Cu lies 1.15 Å beyond the sheet's outer plane of atoms, in a hollow, with 3 P at 2.22 and 2.34 (×2) Å."}]}], "lowest_neutral_shapes_of_the_search": [{"method": "r²SCAN+rVV10, roughly, in the small cell", "above_the_lowest_eV": 0.0, "net_spin_μB": 1, "structure": "One Cu lies 1.03 Å beyond the sheet's outer plane of atoms, in a hollow, with 3 P at 2.20 and 2.31 (×2) Å."}, {"method": "r²SCAN+rVV10, roughly, in the small cell", "above_the_lowest_eV": 0.03, "net_spin_μB": 1, "structure": "One P lies 0.84 Å outwards and 0.66 Å sideways from a site of P, with 1 Cu at 2.18 Å and 2 P at 2.18 Å. From it, that site's other neighbours are 1 P at 3.40 Å. One Cu lies 0.26 Å beyond the sheet's outer plane of atoms, in a hollow, with 4 P at 2.18, 2.31 and 2.41 (×2) Å. The sheet bends by 0.2 Å across the cell."}], "run_times": ["r²SCAN+rVV10 single point in our DFT code (48 atoms): 12 s on 4 vCPUs (AMD EPYC).", "r²SCAN+rVV10 rough relaxations of the search, up to eight in turn, in our DFT code, 17 runs (49 atoms): 31 to 3,078 s each on 4 vCPUs (AMD EPYC, Intel Xeon).", "relaxations with a learned potential, and not DFT (49 atoms): 13 s on one shared H100.", "relaxations with the learned potential PET-MAD, and not DFT (49 atoms): 120 s on 16 vCPUs (AMD EPYC).", "r²SCAN+rVV10 single point in our DFT code, 5 runs (144 to 145 atoms): 32 to 62 s each on 16 vCPUs (AMD EPYC).", "r²SCAN+rVV10 relaxation in our DFT code, 8 runs (145 atoms): 53 to 398 s each on 16 vCPUs (AMD EPYC, Intel Xeon).", "HSE06 single point in our DFT code (144 atoms): 13 s on one H200.", "HSE06 relaxation in our DFT code, 6 runs (145 atoms): 14 to 19 s each on one H200.", "HSE06 relaxation in our DFT code, 2 runs (145 atoms): 22 to 29 s each on one H100.", "HSE06 search for a lower electronic state in our DFT code, 3 runs (145 atoms): 33 to 39 s each on one H200.", "r²SCAN+rVV10 search for a lower electronic state in our DFT code, 3 runs (145 atoms): 119 to 136 s each on 16 vCPUs (AMD EPYC).", "screened hybrid single point in our DFT code (144 atoms): 35 s on one H200.", "screened hybrid single point with a search for a lower electronic state in our DFT code, 2 runs (145 atoms): 46 to 55 s each on one H100.", "rev-vdW-DF2 single point in our DFT code (144 atoms): 20 s on 16 vCPUs (AMD EPYC).", "rev-vdW-DF2 relaxation with a search for a lower electronic state in our DFT code, 3 runs (145 atoms): 83 to 143 s each on 16 vCPUs (AMD EPYC).", "r²SCAN+rVV10 spin–orbit single point in our DFT code (144 atoms): 10 s on one H100.", "r²SCAN+rVV10 spin–orbit single point with a search for a lower electronic state in our DFT code, 3 runs (145 atoms): 17 to 25 s each on one H200.", "r²SCAN+rVV10 single point in our DFT code (256 atoms): 11 s on one H200.", "r²SCAN+rVV10 relaxation in our DFT code (257 atoms): 21 s on one H200.", "screened hybrid single point with a search for a lower electronic state in our DFT code (145 atoms): 97 s on one H200.", "r²SCAN+rVV10 relaxation in our DFT code, 2 runs (257 atoms): 23 to 44 s each on one H100."]}